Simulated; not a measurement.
{"formula": "CaNiSi2", "space_group": "R-3m", "property": "plasma frequency and Fermi velocity", "method": {"name": "r²SCAN", "program": "The DFT code and BoltzTraP2 26.3.1", "known_error": "In our tests on 28 metals, its plasma frequencies missed the measured ones by 13% in the median and were mostly too high, most of all in the magnets Fe and FeSn, at 1.7 and 2.6 times the measured."}, "notes": ["BoltzTraP2 interpolated the bands from 305 irreducible k-points. The sums over the Fermi surface are at 300 K, without spin–orbit coupling. The plasma frequency is Drude's, unscreened. All electrons are taken to have one mean free path λ, which isn't calculated. Correlations that make electrons heavier are left out."], "values": {"plasma_frequency_eV": 4.82, "rms_fermi_velocity_1e5_m_per_s": 7.52, "resistivity_times_mean_free_path_1e-16_ohm_m2": 16.4, "lowest_plasma_frequency_eV": 3.75, "highest_plasma_frequency_eV": 5.27, "resistivity_times_mean_free_path_along_best_axis_1e-16_ohm_m2": 14.1, "resistivity_times_mean_free_path_along_worst_axis_1e-16_ohm_m2": 24.0}, "structure": {"cell": {"a": 3.862, "c": 16.15}, "sites": [["Ca", "3a", 0, 0, 0], ["Ni", "3b", 0, 0, 0.5], ["Si", "6c", 0, 0, 0.207]], "relaxed_in": "r²SCAN", "starting_structure": "a calculated one from the Alexandria database"}, "ground_state": {"method": "r²SCAN", "program": "dft", "energy_above_hull_meV_per_atom": 12, "magnetic_order": "none"}, "notes_on_the_results": {"notes": ["The plasma frequency is 5.27 eV in the ab plane and 3.75 along c, with a root mean square of 4.82. On their own k-mesh, these sums have 0.27 states per eV and atom at the Fermi level.", "The resistivity times λ is 14.1 × 10⁻¹⁶ Ω m² in the ab plane and 24.0 along c, with a harmonic mean of 16.4.", "The remaining notes are on the crystal's structure and ground state.", "The crystal lies 12 meV per atom above another structure of this formula, one built by analogy with a form of CaNiGe₂, in space group Cmcm."]}, "run_times": {"this_property": ["r²SCAN single point with band energies, 3 runs (4 atoms, 700 k-points): from 9 s (bands at 132 k-points) to 12 s (bands at 320 k-points) on 4 vCPUs (AMD EPYC), summing to 31 s.", "BoltzTraP2, band interpolation and Boltzmann transport, 2 runs (4 atoms, 4 bands): 13 s (305 irreducible k-points) and 14 s (132 irreducible k-points) on 4 vCPUs (AMD EPYC).", "Together these used 3.9 vCPU-minutes."]}}